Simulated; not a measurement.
{"formula": "Ti2Rh5Al", "space_group": "Pbam", "property": "optical response and colour of a metal", "method": {"name": "r²SCAN", "program": "dft", "known_error": "In our tests on 21 metals, its reflectance near 633 nm missed the measured one by 4 percentage points in the median, but by 19 to 28 in copper, TiN and AuAl₂, and in an earlier test by 38 in VN."}, "notes": ["The spectrum is that of independent particles, without local fields or spin–orbit coupling. The free electrons' damping isn't calculated, but taken as 0.1 eV. The transitions between bands are smeared by 0.1 eV, and their lifetimes, which would smooth peaks and dips, are left out.", "A reflectance is a flat surface's at normal incidence, and the colour is that of its mirror reflection in daylight. They and ε are means over polarisations. The film is free-standing and has that mean ε, and the sunlight is AM1.5G. The sphere is far smaller than the wavelength, and a value for a range is a mean over photon energy.", "The lowest plasmon is taken as the first energy at which ε₁ rises through zero with an ε₂ under 2, or under 5 if that zero is sharp. The strongest peak of energy loss can lie far higher. Over 8 eV ε₁ often grazes zero, so the plasmon can be many eV wide, and another zero could have counted. Its energy hasn't been tested against measurement."], "values": {"unscreened_plasma_energy_of_free_electrons_eV": 3.0, "least_unscreened_plasma_energy_over_polarisations_eV": 2.15, "polarisation_of_plasmon_and_onset": "along a", "lowest_plasmon_eV": 21.06, "interband_onset_eV": null, "reflectance_percent": {"450 nm": 62, "550 nm": 58, "633 nm": 58, "650 nm": 58}, "permittivity_at_633_nm": {"ε1": 17, "ε2": 34}, "interband_ε2": {"0.5 eV": 63, "0.75 eV": 42, "1 eV": 32, "1.25 eV": 28, "1.5 eV": 27, "2 eV": 35, "3 eV": 34, "5 eV": 8.6}, "colour_CIELAB": {"L*": 81, "a*": 1, "b*": -3, "C*": 3}, "sunlight_absorbed_by_an_opaque_piece_percent": 41, "daylight_through_a_10_nm_film_percent": 11, "width_of_hyperbolic_range_eV": 0.0, "absorption_of_a_small_sphere_in_water_um2_per_um3": {"400 to 700 nm": 6.7, "700 to 1350 nm": 3.4}, "mean_interband_ε2_from_800_to_2500_nm": 36}, "structure": {"cell": {"a": 5.338, "b": 10.499, "c": 3.977}, "sites": [["Ti", "4g", 0.177, 0.1394, 0], ["Rh", "2b", 0, 0, 0.5], ["Rh", "4g", 0.1893, 0.39, 0], ["Rh", "4h", 0.0763, 0.7442, 0.5], ["Al", "2d", 0, 0.5, 0.5]], "relaxed_in": "r²SCAN", "starting_structure": "a calculated one from the Alexandria database"}, "ground_state": {"method": "r²SCAN", "program": "dft", "energy_above_hull_meV_per_atom": 0, "magnetic_order": "none"}, "notes_on_the_results": {"notes": ["The free electrons' plasma energy is 3.00 eV (3.4 along a, 2.2 along b and 3.3 along c). The plasmon is given for light polarised along a, where the crystal conducts best. That polarisation's ε₁ first rises through zero at 0.80 eV, but with an ε₂ of 29 that is too damped to count as a plasmon. The lowest zero that is sharp, or has little loss, is the plasmon at 21.06 eV.", "Up to 8 eV, the mean ε₂ of the transitions between bands has a local peak of 36 at 2.7 eV. For light polarised along a, the ε₂ of the transitions between bands is already over 1 at 0.3 eV, the lowest energy that is looked at, so no onset is given. A clear window, in which it stays under 1 just above the plasmon, is looked for only where the plasmon lies under 5 eV.", "At 633 nm, depending on the polarisation, it reflects 57% along a, 59% along b and 58% along c, a contrast of 2 points.", "The absorption of a small sphere of it in water has no strong, clear peak between 0.5 and 5 eV, but rises to 57 μm² per μm³ by 5 eV. The sphere's plasmon needs ε₁ near −3.5 and a small ε₂.", "From 0.3 eV, the lowest energy that is looked at, to 0.81 eV, ε₁ is negative for one polarisation and positive for another, and that is the widest of several such stretches. But to count as hyperbolic it has to be larger in size than ε₂ in both, and no such range is 0.05 eV wide. Within that stretch it comes nearest at 0.43 eV, where ε is −41 + 87i along a, 29 + 62i along b and 0.95 + 77i along c."]}, "run_times": {"this_property": ["r²SCAN single point with independent-particle optics (16 atoms, 252 k-points, 126-point k-mesh for the optics, 253 bands, k·p interpolation between the k-points): 3.4 min on 4 vCPUs (AMD EPYC)."]}}